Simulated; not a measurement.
{"guest": "N", "face": "Ru(10-11)", "about": "N on the face and between the atoms under it. That bears on whether it gathers at the face of a growing film of Ru, or is buried in it. The face was cut from the crystal with a = 2.71, c = 4.28 Å.", "coverage": "3 N atoms in the cell, or 4.5 on each nm². One goes under the face while the others stay on their sites.", "method": "Plane-wave PAW DFT in VASP 6.6.1, with its usual datasets at 450 eV. rev-vdW-DF2 made the structures, from the proposals of the learned potential PET-MAD. RPBE, BEEF-vdW and r²SCAN+rVV10 are single points on those, with all lengths scaled to each one's own lattice. The face is an ideal one, in a small cell with no other defect, and energies are electronic unless they say otherwise. The slab is Ru60, 10.5 Å thick with its lowest 20 atoms held, in a cell of 0.66 nm² by 24.1 Å. Its k-mesh is 3×3 for structures and 4×4 shifted for energies, which are extrapolated from a Gaussian smearing of 0.2 eV, and have a dipole correction. The slab's runs have no spin, and each state was tested for a magnet from one start in rev-vdW-DF2. Against rev-vdW-DF2's, lengths are +0.9% in RPBE, +0.8% in BEEF-vdW, -0.3% in r²SCAN+rVV10. A depth is measured from the surface that a ball of radius 4 Å traces as it rolls over the film's nuclei. An atom is on the face where that is negative, shallow down to 2.15 Å, and deep from there to 4.3 Å.", "search": "PET-MAD relaxed 64 layers on the lone atom's sites, and DFT 2 of them. The layer is the lowest whose atoms all stay apart and on the face. The atom that goes under is PET-MAD's most weakly bound, among those whose removal moves no other by over 0.9 Å, if there are any. PET-MAD relaxed 422 starts of that atom, on the face and under it, and found 60 minima that leave the other atoms on their sites. DFT relaxed the lowest few of each zone, and also started in up to three shallow holes where PET-MAD has no minimum. A zone's state is the lowest that ended there. Any structure in which whole planes of the film had slid was set aside, even if lower, since these values are for the unfaulted film. PET-MAD then tried 96 bands between near minima, and 48 pushes of the atom. A top is the highest saddle that DFT converged on the lowest route that was found between two states, and was followed down on both sides. A route may begin at any site on the face whose depth is less than −0.8 Å, since moves along the face are taken to be easier. A lower state or route may exist, and a hop this near the face needn't have the bulk's barrier. Last, as a test, each buried state with a film atom over 0.6 Å off its clean site was shaken at random, by about 0.08 Å an atom, and relaxed again. One such shake can miss an unstable state.", "known_errors": ["Our check against measurements, mostly quoted ones, had only lone atoms in pure metals, with no halogen and only two on a lattice site. It added the interstitials' zero-point energies. For the deepest H's energy against the enthalpy of solution in the bulk, in 14 cases (H), rev-vdW-DF2 was off by a mean 0.11 eV (24% of their mean size), and by 21% in the changes between them, which met our mark. The first figure is 42% in RPBE, 52% in BEEF-vdW and 23% in r²SCAN+rVV10. For the face's state against the deepest, beside the enthalpy of segregation, in 15 cases (C, S, Si and H), rev-vdW-DF2 was off by a mean 0.29 eV (23% of their mean size), and by 56% in the changes between them, which missed our mark. The first figure is 25% in RPBE, 25% in BEEF-vdW and 30% in r²SCAN+rVV10. Those on a lattice site were off by 0.70 eV (50%) and 0.75 eV (79%), against measurements that we had marked beforehand as weak.", "For the barriers against measured ones, most of which are of diffusion in the bulk and were set beside the inner hop's, in 15 cases (C, H, N and O), rev-vdW-DF2 was off by a mean 0.24 eV (18% of their mean size), and by 34% in the changes between them, which missed our mark. The first figure is 17% in RPBE, 19% in BEEF-vdW and 19% in r²SCAN+rVV10.", "In random samples, the differences between a case's states and tops moved by a mean 0.01 eV (1% of their mean size) and at most 0.10 eV, in 174 cases, with two more k-points each way in rev-vdW-DF2. Lone atoms' formation energies then moved by a mean 0.01 eV (1% of their mean size) and at most 0.14 eV, in 171 cases. The Bader charges' grid wasn't tested.", "Our DFT code, a second code with its own datasets, differed on the energies between states and tops by a mean 0.02 eV (1% of their mean size) and at most 0.14 eV, in 122 cases, and in r²SCAN+rVV10 by a mean 0.02 eV (1% of their mean size) and at most 0.15 eV, in 122 cases. It didn't repeat the formation energies.", "On lattice sites, a larger slab moved those differences in rev-vdW-DF2 by a mean 0.11 eV (13% of their mean size) and at most 0.53 eV, in 18 cases, and the formation energies by a mean 0.09 eV (5% of their mean size) and at most 0.59 eV, in 20 cases.", "Between the atoms, a larger slab moved those differences in rev-vdW-DF2 by a mean 0.08 eV (4% of their mean size) and at most 0.37 eV, in 9 cases, and the formation energies by a mean 0.05 eV (4% of their mean size) and at most 0.20 eV, in 9 cases.", "With three times the starts, on the same potential, 1 of 119 states and 1 of 15 tops were new or over 0.05 eV lower."], "states": {"on the face": {"mean_formation_energy_eV": {"from": "NH3 less 3/2 H2, in the gas", "rev-vdW-DF2": -0.18, "RPBE": 0.25, "BEEF-vdW": 0.07, "r²SCAN+rVV10": -0.1, "range": "0.43 eV, 287% of their mean size", "signs": "differ"}, "in_rev-vdW-DF2": {"depth_Å": -1.45, "height_over_the_clean_face's_outermost_atoms_Å": 1.14, "nearest_neighbours_Å": {"Ru": [1.93, 1.93, 1.94]}, "nearest_other_guest_Å": 3.59, "bader_charge_e": -0.8, "largest_move_of_a_film_atom_Å": 0.18, "strain_energy_of_the_film_without_its_guests_on_the_structures_mesh_eV": 0.52, "wavenumbers_cm-1": "412 421 573", "it_and_its_neighbours_Å": "N 0.00 0.00 1.14; Ru -0.56 1.57 0.17; Ru 1.67 -0.03 0.16; Ru -0.78 -1.09 -0.25; N -0.88 3.46 0.75; N 3.56 0.27 0.75"}}, "shallow": {"energy_over_that_on_the_face_eV": {"rev-vdW-DF2": 1.71, "RPBE": 1.85, "BEEF-vdW": 1.73, "r²SCAN+rVV10": 1.82, "range": "0.14 eV, 8% of their mean size", "signs": "agree"}, "in_rev-vdW-DF2": {"depth_Å": 0.2, "height_over_the_clean_face's_outermost_atoms_Å": -0.43, "nearest_neighbours_Å": {"Ru": [1.85, 1.97, 2.04, 2.12, 2.24]}, "nearest_other_guest_Å": 3.77, "bader_charge_e": -0.97, "largest_move_of_a_film_atom_Å": 0.88, "strain_energy_of_the_film_without_its_guests_on_the_structures_mesh_eV": 1.68, "wavenumbers_cm-1": "290 415 718", "it_and_its_neighbours_Å": "N 0.00 0.00 -0.43; Ru 1.56 -0.06 0.57; Ru -1.54 -1.21 -0.25; Ru -1.28 1.51 0.05; Ru 0.23 -1.06 -2.25; Ru 0.46 1.54 -1.99; N -3.28 -1.44 0.75; N -1.60 3.35 0.75"}}, "deep": {"energy_over_that_on_the_face_eV": {"rev-vdW-DF2": 2.39, "RPBE": 2.54, "BEEF-vdW": 2.45, "r²SCAN+rVV10": 2.52, "range": "0.15 eV, 6% of their mean size", "signs": "agree"}, "in_rev-vdW-DF2": {"depth_Å": 2.87, "height_over_the_clean_face's_outermost_atoms_Å": -3.11, "nearest_neighbours_Å": {"Ru": [1.99, 2.01, 2.02, 2.02, 2.02, 2.03]}, "nearest_other_guest_Å": 4.23, "bader_charge_e": -1.03, "largest_move_of_a_film_atom_Å": 0.19, "strain_energy_of_the_film_without_its_guests_on_the_structures_mesh_eV": 1.04, "wavenumbers_cm-1": "416 529 547", "it_and_its_neighbours_Å": "N 0.00 0.00 -3.11; Ru -0.87 1.32 -1.89; Ru 1.50 -0.40 -1.84; Ru 0.83 -1.30 -4.41; Ru 1.02 1.45 -4.07; Ru -1.03 -1.43 -2.13; Ru -1.51 0.39 -4.41; N -2.40 -3.30 0.78; N -0.61 1.46 0.81"}}}, "barriers": {"rates": "By transition-state theory for one atom, at kT/h over the highest in free energy of the top and the two states, with no tunnelling or count of equivalent paths. Only that atom vibrates, harmonically and as in rev-vdW-DF2, with modes under 50 cm⁻¹ raised to that. At a top it has the two modes across its own motion.", "°C": [200, 300, 400], "from the face to the shallow state": {"route": "PET-MAD's route has 1 saddle. DFT tried the tops of 2 routes.", "methods_in_which_the_top_lies_under_a_state_so_that_the_barrier_is_only_the_rise": ["RPBE"], "inward": {"barrier_eV": {"rev-vdW-DF2": 1.73, "RPBE": 1.85, "BEEF-vdW": 1.73, "r²SCAN+rVV10": 1.82, "range": "0.12 eV, 7% of their mean size"}, "rev-vdW-DF2_zero_point_change_to_the_top_eV": -0.01, "rev-vdW-DF2_prefactor_at_300_°C_per_s": "6.7e+12", "log10_rate_constant_per_s": {"rev-vdW-DF2": [-5.5, -2.2, 0.0], "RPBE": [-6.7, -3.1, -0.7], "BEEF-vdW": [-5.4, -2.2, 0.1], "r²SCAN+rVV10": [-6.5, -3.1, -0.7], "range": [1.3, 0.9, 0.8]}}, "outward": {"barrier_eV": {"rev-vdW-DF2": 0.01, "RPBE": 0.0, "BEEF-vdW": 0.0, "r²SCAN+rVV10": 0.0, "range": "0.01 eV, of values near zero"}, "rev-vdW-DF2_zero_point_change_to_the_top_eV": -0.01, "rev-vdW-DF2_prefactor_at_300_°C_per_s": "5.8e+12", "log10_rate_constant_per_s": {"rev-vdW-DF2": [12.7, 12.8, 12.8], "RPBE": [13.0, 13.1, 13.1], "BEEF-vdW": [13.0, 13.0, 12.9], "r²SCAN+rVV10": [12.9, 12.9, 12.9], "range": [0.3, 0.3, 0.3]}}, "top_in_rev-vdW-DF2": {"depth_Å": -0.03, "height_over_the_clean_face's_outermost_atoms_Å": -0.23, "nearest_neighbours_Å": {"Ru": [1.84, 1.92, 1.99, 2.28]}, "nearest_other_guest_Å": 3.64, "bader_charge_e": -0.96, "largest_move_of_a_film_atom_Å": 0.89, "strain_energy_of_the_film_without_its_guests_on_the_structures_mesh_eV": 1.71, "wavenumbers_cm-1": "441 766", "it_and_its_neighbours_Å": "N 0.00 0.00 -0.23; Ru 1.66 -0.01 0.55; Ru -1.50 -1.21 -0.25; Ru -1.21 1.55 0.06; Ru 0.30 -1.02 -2.24; N -3.22 -1.39 0.75; N -1.53 3.39 0.75"}, "minima_on_its_two_sides_in_rev-vdW-DF2": {"outer": {"is": "on the face", "depth_Å": -1.44, "eV_against_the_top_on_the_structures_mesh": -1.68}, "inner": {"is": "shallow", "depth_Å": 0.21, "eV_against_the_top_on_the_structures_mesh": -0.02}}}, "from the shallow state to the deep state": {"route": "PET-MAD's route has 9 saddles, of which DFT tried the highest 3. DFT tried the tops of 2 routes.", "inward": {"no_single_barrier_or_rate": "In rev-vdW-DF2 on the structures' mesh, the route passes a minimum 1.69 eV under this state, at a depth of -1.3 Å, from which it has to climb 3.62 eV. That minimum would hold the atom, and the top's height wouldn't give the time that this way takes.", "top_over_this_state_eV": {"rev-vdW-DF2": 1.91, "RPBE": 1.81, "BEEF-vdW": 1.83, "r²SCAN+rVV10": 1.94, "range": "0.13 eV, 7% of their mean size"}}, "outward": {"no_single_barrier_or_rate": "In rev-vdW-DF2 on the structures' mesh, the route passes a minimum 2.37 eV under this state, at a depth of -1.3 Å, from which it has to climb 1.71 eV. That minimum would hold the atom, and the top's height wouldn't give the time that this way takes.", "top_over_this_state_eV": {"rev-vdW-DF2": 1.23, "RPBE": 1.11, "BEEF-vdW": 1.11, "r²SCAN+rVV10": 1.25, "range": "0.14 eV, 12% of their mean size"}}, "top_in_rev-vdW-DF2": {"depth_Å": 2.71, "height_over_the_clean_face's_outermost_atoms_Å": -2.92, "nearest_neighbours_Å": {"Ru": [1.84, 1.84, 1.84]}, "nearest_other_guest_Å": 4.02, "bader_charge_e": -0.92, "largest_move_of_a_film_atom_Å": 0.33, "strain_energy_of_the_film_without_its_guests_on_the_structures_mesh_eV": 1.93, "wavenumbers_cm-1": "740 763", "it_and_its_neighbours_Å": "N 0.00 0.00 -2.92; Ru -0.67 0.31 -4.61; Ru 0.14 1.45 -1.80; Ru -0.13 -1.65 -2.12; N -1.54 -3.32 0.81; N 0.21 1.41 0.83"}, "minima_on_its_two_sides_in_rev-vdW-DF2": {"outer": {"is": "deep", "depth_Å": 2.45, "eV_against_the_top_on_the_structures_mesh": -0.84}, "inner": {"is": "deep", "depth_Å": 2.87, "eV_against_the_top_on_the_structures_mesh": -1.25}}}}, "run_times": ["rev-vdW-DF2 single points on a crystal at several volumes in VASP (2 atoms): 370 s on 16 vCPUs (AMD EPYC).", "RPBE single points on a crystal at several volumes in VASP (2 atoms): 45 s on 16 vCPUs (AMD EPYC).", "BEEF-vdW single points on a crystal at several volumes in VASP (2 atoms): 384 s on 16 vCPUs (AMD EPYC).", "r²SCAN+rVV10 single points on a crystal at several volumes in VASP (2 atoms): 132 s on 16 vCPUs (AMD EPYC).", "a search with the learned potential PET-MAD, 9 runs (60 to 63 atoms): 15 to 2,908 s each on 16 vCPUs (AMD EPYC, Intel Xeon).", "rev-vdW-DF2 relaxation of a slab in VASP, with the learned potential PET-MAD choosing the steps, 20 runs (60 to 63 atoms): 1,029 to 2,927 s each on 16 vCPUs (AMD EPYC, Intel Xeon).", "rev-vdW-DF2 single point on a slab in VASP, with Bader's charges by critic2, 11 runs (60 to 63 atoms): 1,035 to 1,691 s each on 16 vCPUs (AMD EPYC, Intel Xeon).", "RPBE, BEEF-vdW and r²SCAN+rVV10 single points on a slab in VASP, 6 runs (60 to 63 atoms): 2,746 to 7,225 s each on 16 vCPUs (AMD EPYC, Intel Xeon).", "rev-vdW-DF2 test for spin in VASP (60 atoms): 2,128 s on 16 vCPUs (Intel Xeon).", "rev-vdW-DF2 test for spin, force constants of a guest, and single point without it in VASP, 6 runs (63 atoms): 3,829 to 7,683 s each on 16 vCPUs (AMD EPYC, Intel Xeon).", "rev-vdW-DF2 search for a saddle in VASP, with the learned potential PET-MAD choosing the steps, 7 runs (63 atoms): 2,344 to 3,655 s each on 16 vCPUs (AMD EPYC, Intel Xeon).", "rev-vdW-DF2 relaxations from a saddle's two sides in VASP, with the learned potential PET-MAD choosing the steps, 3 runs (63 atoms): 4,132 to 7,714 s each on 16 vCPUs (AMD EPYC, Intel Xeon).", "rev-vdW-DF2 relaxation of a molecule, and its single points in four functionals, in VASP, 2 runs (2 to 4 atoms): 132 to 197 s each on 16 vCPUs (AMD EPYC, Intel Xeon)."]}